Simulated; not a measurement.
{"formula": "Ba2InGa3Sn4", "space_group": "P-4m2", "property": "Bader charges", "method": {"name": "r²SCAN, with Bader's analysis of the density", "program": "our DFT code", "known_error": "In our tests on over 100 crystals, our DFT code's and VASP's mean charges of an element differed by 0.01 e in the median, and by about 0.3 e at most, in perchlorates, where our DFT code's match a calculation with all the electrons."}, "notes": ["Sites are numbered by element in the order of the structure's list, and are given only where an element's atoms differ by 0.05 e or more.", "A Bader charge is not an oxidation state: in a salt it's usually smaller, and in an alloy it also counts how the atoms share the space.", "Our own script averages the atoms' charges, and gives any maximum of the density on a bond between two like atoms of a non-metal or metalloid to those atoms.", "Electrons between the atoms, as in an electride, count as an atom's unless the density has a maximum there.", "The values leave out spin–orbit coupling.", "The remaining notes are on the crystal's structure and ground state.", "r²SCAN puts grey tin, the reference for Sn, about 0.1 eV per atom too far below white tin, the metal (against the real difference in Mehl et al., arXiv:2010.07168). So a metal's formation energy can be about 0.1 eV too high for each Sn atom, as our fit to measured intermetallics also finds, with a wide scatter. That changes its energy above the hull only where elemental Sn is a competing phase."], "structure": {"cell": {"a": 5.174, "c": 10.588}, "sites": [["Ba", "2g", 0, 0.5, 0.2515], ["In", "1a", 0, 0, 0], ["Ga", "1b", 0.5, 0.5, 0], ["Ga", "2g", 0, 0.5, 0.6123], ["Sn", "1c", 0.5, 0.5, 0.5], ["Sn", "1d", 0, 0, 0.5], ["Sn", "2g", 0, 0.5, 0.8695]], "relaxed_in": "r²SCAN", "starting_structure": "a calculated one from the Alexandria database"}, "values": {"mean_charges_e": {"Ba": 1.29, "In": -0.11, "Ga": -0.22, "Sn": -0.45}, "charges_of_unlike_sites_e": {"Sn1": -0.4, "Sn2": -0.4, "Sn3": -0.5}, "mean_basin_volumes_Å3": {"Ba": 29.0, "In": 27.5, "Ga": 23.4, "Sn": 32.0}}, "ground_state": {"method": "r²SCAN", "program": "our DFT code", "energy_above_hull_meV_per_atom": 41, "magnetic_order": "none"}, "run_times": {"this_property": ["Our DFT code, r²SCAN single point with Bader charges (10 atoms, 294 k-points): 42 s on 4 vCPUs (AMD EPYC)."]}}